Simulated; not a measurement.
{"material": "amorphous SiO₂/largely crystalline HfO₂ with an oxide layer of 50% Mg and 50% W", "family": "dipole layers between amorphous silica and largely crystalline hafnia", "design": {"dopant": "Mg", "codopant": "W", "share": 50}, "added_cations_1e14_per_cm2": {"Mg": 3.63, "W": 3.63}, "method": "Learned potentials made this structure. NEP89 quenched the two films, and PET-MAD relaxed them, and then, with every mass set to 25 u, melted the middle of the stack at 5000 K, held it at 3200 K for 4.5 ps, cooled it to 1400 K in 9 ps and then to 100 K, and relaxed it. r²SCAN at 500 eV (PAW, Γ point, dipole correction) then relaxed it for up to 12 steps, towards 0.12 eV/Å. Atoms tagged 0 stayed where the potentials put them, and those tagged 2 moved as one body. The undoped stacks' and crystalline oxides' values were calculated beforehand in the DFT code, with the same PAW files. A threshold shift is the vacuum step of a blank, which is the same stack with a layer of HfO₂, less this stack's.", "check_against_measurements": "This method missed its check: for six elements, differences between mean shifts were 0.32 V off, where 0.25 was allowed and predicting no change gives 0.44. That supports a large change's direction, and not its size. The other quantities are unchecked. No measured shift was compared for W.", "limits": "There is no silicon channel, gate metal or fixed charge, and the layer was put at the interface by hand. The potentials have no explicit long-range electrostatics. PET-MAD's energies favour large dipoles more than r²SCAN's do, so it probably exaggerates differences between layers. The slab's free faces can set its gap. The melt's height is fixed by an assumed volume for each oxide, which the added thickness mostly repeats.", "note": "This is one small glass. Its step scatters from glass to glass by 0.6 to 1.2 V, depending on the layer, so only the mean of many is a prediction. A state's shares are as the DFT code divides it among the atoms, and another division would give other shares.", "zero_of_the_shifts": "The blank only adds HfO₂ to HfO₂, which should shift nothing, yet its vacuum step lies 0.26 ± 0.05 V from that of the stack with no layer, for an unknown cause. So the zero of these shifts is unsure by about that much, and those from the blank were mostly more negative than the measured ones. This layer's mean shift is negative from the blank and positive from the stack with no layer, so the calculation doesn't show which way it moves a threshold.", "threshold_shift_of_all_cells_V": {"mean": -0.218, "standard_error": 0.084, "cells": 128, "mean_from_the_stack_with_no_layer": 0.047}, "r2SCAN": {"vacuum_step_hafnia_less_silica_eV": -2.365, "slab_gap_eV": 2.259, "highest_filled_state_shares": {"Si": 0.05, "O": 0.94, "Hf": 0.0, "W": 0.0, "Mg": 0.01}, "lowest_empty_state_shares": {"Si": 0.01, "O": 0.39, "Hf": 0.09, "W": 0.51, "Mg": 0.0}, "threshold_shift_V": 0.76, "largest_force_left_eV_per_angstrom": 0.226, "dopants": {"Mg": {"effective_coordination_number": 4.29, "oxygen_bond_angstrom": 2.029, "share_of_its_oxygens_on_Si": 0.4, "share_of_its_oxygens_on_Hf": 0.47}, "W": {"effective_coordination_number": 4.75, "oxygen_bond_angstrom": 1.847, "share_of_its_oxygens_on_Si": 0.35, "share_of_its_oxygens_on_Hf": 0.5}}, "Si_O_Si_bridges": 41, "oxygens_on_one_Si": 14, "O_O_bonds": 0}, "structure_from_the_learned_potentials": {"cell_angstrom": [10.5, 10.5, 30.0], "elements": "Si Si O O Si O O Si O Si Si Si O O O O Si Si O O O O Si O O O O O Si O Si O O O O O Si O Si O Si O O O O O O O O O Si O Si Si Si Si O Si O O O O O Si Si O O O O O O Si O Hf O Hf O O O O O O O O O Hf O Hf Hf O O O O O O Hf Hf O Hf Hf O O O O O O Hf Hf O Hf Hf Hf O O Hf O Hf O O Hf O Hf O O Hf Hf O Hf O O O O O O Hf O O O O Hf O Hf O O W O O O Mg O O O O O W O O O O Mg O W Mg Mg O O O W", "tags": "011000010001101000101101010110100101011010111000000101110001111011010101222121111121211212211212111121122221112122212222222212112221112211221111111111111111111111111111", "positions_angstrom": [[4.136, 7.156, 6.686], [7.107, 0.641, 14.875], [8.105, 4.618, 11.442], [8.192, 3.64, 9.004], [0.783, 10.255, 6.338], [3.46, 0.611, 9.37], [5.888, 6.121, 8.904], [4.572, 5.44, 16.862], [10.328, 5.417, 8.283], [1.398, 2.364, 6.831], [1.23, 7.497, 6.257], [7.375, 0.536, 11.621], [0.111, 9.311, 12.386], [1.045, 3.868, 6.407], [4.255, 2.342, 10.96], [9.166, 0.664, 9.203], [3.33, 0.616, 7.762], [4.938, 7.411, 9.301], [5.92, 0.315, 10.936], [4.761, 0.127, 7.223], [6.739, 3.782, 13.519], [7.211, 7.784, 15.18], [5.347, 4.935, 7.882], [3.682, 10.324, 12.027], [4.253, 4.158, 8.792], [7.427, 0.476, 13.285], [7.31, 9.97, 7.439], [0.941, 6.098, 10.343], [10.011, 9.452, 10.838], [4.71, 5.647, 6.567], [8.538, 3.301, 10.545], [0.608, 2.029, 8.212], [0.932, 1.259, 5.702], [0.613, 0.144, 10.367], [3.703, 7.352, 8.245], [2.888, 4.553, 11.005], [5.804, 9.42, 7.507], [5.511, 4.522, 11.204], [0.394, 3.111, 13.402], [8.168, 1.87, 7.057], [0.01, 1.458, 9.61], [9.794, 10.191, 6.934], [10.207, 4.058, 17.072], [7.729, 2.069, 11.214], [2.222, 6.686, 12.557], [0.265, 6.257, 5.814], [1.03, 7.616, 7.886], [5.348, 8.243, 6.439], [2.071, 10.156, 7.356], [5.714, 8.797, 9.011], [7.937, 3.423, 7.431], [10.093, 2.757, 10.51], [8.584, 0.428, 7.681], [4.307, 0.715, 10.808], [4.208, 3.888, 10.442], [1.724, 5.489, 11.654], [6.418, 3.913, 7.254], [10.377, 4.962, 6.72], [2.784, 7.264, 5.829], [4.487, 7.408, 10.802], [5.516, 0.56, 15.094], [0.527, 1.521, 12.932], [7.352, 2.232, 15.394], [0.256, 6.779, 9.051], [6.676, 4.799, 12.243], [8.461, 9.902, 11.193], [2.973, 2.084, 7.133], [10.006, 8.12, 9.863], [0.846, 8.879, 5.487], [0.794, 4.344, 12.443], [8.918, 4.305, 6.476], [7.937, 3.526, 14.581], [3.598, 0.293, 24.449], [10.218, 7.291, 22.986], [6.084, 2.041, 22.686], [8.717, 5.515, 20.373], [6.082, 5.54, 22.693], [2.389, 7.064, 20.158], [7.202, 1.88, 18.827], [7.325, 0.228, 20.777], [5.572, 5.604, 19.14], [0.188, 1.1, 15.335], [0.833, 9.039, 22.694], [8.031, 4.802, 15.626], [0.83, 5.542, 22.699], [0.558, 0.273, 18.924], [9.877, 2.028, 18.814], [2.305, 2.042, 24.078], [5.966, 0.292, 19.308], [8.846, 3.79, 24.454], [8.807, 2.046, 22.49], [4.504, 5.542, 15.172], [9.889, 0.208, 20.752], [3.56, 2.048, 22.494], [1.741, 9.391, 19.655], [10.218, 3.791, 22.983], [3.439, 2.224, 20.387], [2.347, 4.068, 20.093], [0.653, 3.648, 19.017], [8.57, 2.01, 20.387], [6.083, 9.04, 22.69], [3.37, 1.709, 15.422], [10.017, 3.766, 20.792], [3.558, 9.039, 22.497], [3.596, 3.79, 24.452], [8.804, 5.54, 22.497], [2.304, 5.54, 24.082], [3.463, 8.823, 20.411], [4.776, 9.075, 18.853], [8.596, 9.021, 20.349], [2.304, 9.039, 24.081], [8.771, 8.616, 16.642], [8.847, 0.294, 24.444], [8.845, 7.291, 24.456], [7.553, 9.039, 24.078], [9.923, 7.396, 20.873], [10.221, 0.291, 22.977], [6.405, 3.79, 24.504], [3.555, 5.54, 22.496], [7.555, 2.042, 24.074], [3.595, 7.29, 24.451], [4.971, 0.292, 22.979], [6.408, 0.293, 24.504], [1.155, 3.789, 24.51], [3.691, 5.596, 20.075], [7.553, 5.54, 24.081], [7.472, 3.767, 20.679], [6.152, 3.645, 19.084], [1.158, 0.292, 24.504], [1.155, 7.293, 24.513], [6.405, 7.291, 24.506], [1.672, 1.708, 19.795], [7.296, 9.317, 18.635], [4.82, 7.319, 20.824], [4.967, 3.79, 22.978], [8.807, 9.037, 22.496], [4.794, 3.77, 20.762], [5.37, 3.996, 17.055], [0.833, 2.043, 22.69], [4.968, 7.289, 22.98], [4.714, 1.965, 18.814], [6.172, 7.504, 18.759], [7.506, 7.226, 20.297], [1.988, 3.114, 17.448], [1.746, 1.994, 16.093], [4.668, 8.278, 14.059], [1.295, 3.27, 14.762], [7.887, 10.262, 15.953], [0.69, 7.521, 19.37], [7.974, 4.698, 18.497], [3.374, 5.603, 17.922], [10.058, 9.136, 15.031], [4.464, 0.304, 20.81], [2.126, 9.908, 14.279], [0.453, 10.292, 13.963], [9.843, 9.024, 18.476], [10.266, 5.678, 18.934], [9.326, 3.302, 13.847], [1.589, 0.519, 17.229], [4.015, 10.46, 14.006], [7.892, 7.024, 17.625], [9.062, 5.416, 17.081], [3.409, 8.131, 12.131], [5.182, 2.329, 16.009], [9.97, 6.827, 16.4], [6.368, 6.203, 13.113], [5.442, 6.887, 16.799], [5.705, 6.984, 14.681]]}, "structure_after_r2SCAN": {"cell_angstrom": [10.5, 10.5, 30.0], "elements": "Si Si O O Si O O Si O Si Si Si O O O O Si Si O O O O Si O O O O O Si O Si O O O O O Si O Si O Si O O O O O O O O O Si O Si Si Si Si O Si O O O O O Si Si O O O O O O Si O Hf O Hf O O O O O O O O O Hf O Hf Hf O O O O O O Hf Hf O Hf Hf O O O O O O Hf Hf O Hf Hf Hf O O Hf O Hf O O Hf O Hf O O Hf Hf O Hf O O O O O O Hf O O O O Hf O Hf O O W O O O Mg O O O O O W O O O O Mg O W Mg Mg O O O W", "tags": "011000010001101000101101010110100101011010111000000101110001111011010101222121111121211212211212111121122221112122212222222212112221112211221111111111111111111111111111", "positions_angstrom": [[4.136, 7.156, 6.686], [7.218, 0.57, 14.774], [8.25, 4.628, 11.347], [8.192, 3.64, 9.004], [0.783, 10.255, 6.338], [3.46, 0.611, 9.37], [5.888, 6.121, 8.904], [4.827, 5.4, 16.376], [10.328, 5.417, 8.283], [1.398, 2.364, 6.831], [1.23, 7.497, 6.257], [7.388, 0.527, 11.516], [0.308, 9.18, 12.18], [1.045, 3.868, 6.407], [4.311, 2.348, 10.934], [9.166, 0.664, 9.203], [3.33, 0.616, 7.762], [4.938, 7.411, 9.301], [6.012, 0.361, 10.687], [4.761, 0.127, 7.223], [6.802, 3.783, 13.316], [7.425, 7.891, 14.851], [5.347, 4.935, 7.882], [3.855, 10.321, 11.947], [4.253, 4.158, 8.792], [7.15, 0.412, 13.151], [7.31, 9.97, 7.439], [1.044, 6.166, 10.302], [10.042, 9.404, 10.728], [4.71, 5.647, 6.567], [8.612, 3.27, 10.505], [0.608, 2.029, 8.212], [0.932, 1.259, 5.702], [0.661, 0.059, 10.22], [3.703, 7.352, 8.245], [2.955, 4.556, 11.041], [5.804, 9.42, 7.507], [5.604, 4.52, 11.07], [0.462, 3.01, 13.097], [8.168, 1.87, 7.057], [0.045, 1.413, 9.578], [9.794, 10.191, 6.934], [10.601, 3.976, 16.508], [7.801, 2.066, 11.218], [2.232, 6.677, 12.576], [0.265, 6.257, 5.814], [1.03, 7.616, 7.886], [5.348, 8.243, 6.439], [2.071, 10.156, 7.356], [5.714, 8.797, 9.011], [7.937, 3.423, 7.431], [10.154, 2.704, 10.497], [8.584, 0.428, 7.681], [4.391, 0.733, 10.727], [4.249, 3.888, 10.424], [1.771, 5.513, 11.615], [6.418, 3.913, 7.254], [10.377, 4.962, 6.72], [2.784, 7.264, 5.829], [4.47, 7.395, 10.794], [5.735, 0.288, 15.352], [0.7, 1.408, 12.67], [7.392, 2.192, 15.161], [0.256, 6.779, 9.051], [6.793, 4.81, 12.058], [8.554, 9.917, 11.234], [2.973, 2.084, 7.133], [9.919, 8.064, 9.797], [0.846, 8.879, 5.487], [0.746, 4.352, 12.257], [8.918, 4.305, 6.476], [8.024, 3.42, 14.294], [4.005, 0.194, 23.82], [10.624, 7.191, 22.356], [6.491, 1.942, 22.056], [9.099, 5.43, 19.776], [6.488, 5.441, 22.063], [2.768, 6.992, 19.665], [7.578, 1.801, 18.24], [7.719, 0.118, 20.12], [5.929, 5.497, 18.649], [0.536, 0.984, 15.123], [1.239, 8.94, 22.064], [8.298, 4.752, 15.214], [1.237, 5.442, 22.07], [0.977, 0.18, 18.268], [10.278, 1.921, 18.182], [2.712, 1.942, 23.448], [6.369, 0.181, 18.635], [9.253, 3.69, 23.825], [9.214, 1.947, 21.861], [4.693, 5.614, 14.728], [10.298, 0.126, 20.138], [3.967, 1.949, 21.864], [2.125, 9.291, 19.039], [10.624, 3.691, 22.353], [3.829, 2.1, 19.745], [2.736, 3.947, 19.527], [1.043, 3.551, 18.428], [8.972, 1.91, 19.76], [6.489, 8.94, 22.061], [3.736, 1.739, 14.772], [10.405, 3.659, 20.178], [3.965, 8.939, 21.868], [4.002, 3.691, 23.823], [9.211, 5.44, 21.868], [2.71, 5.44, 23.453], [3.841, 8.757, 19.795], [5.155, 8.976, 18.259], [9.018, 8.926, 19.747], [2.71, 8.94, 23.451], [9.01, 8.538, 16.209], [9.253, 0.194, 23.815], [9.252, 7.191, 23.826], [7.959, 8.94, 23.449], [10.337, 7.303, 20.26], [10.627, 0.192, 22.348], [6.812, 3.69, 23.874], [3.962, 5.44, 21.866], [7.961, 1.942, 23.445], [4.002, 7.19, 23.821], [5.377, 0.192, 22.35], [6.814, 0.193, 23.874], [1.562, 3.69, 23.88], [4.036, 5.497, 19.543], [7.959, 5.44, 23.451], [7.858, 3.659, 20.143], [6.569, 3.583, 18.528], [1.564, 0.192, 23.874], [1.562, 7.193, 23.884], [6.811, 7.192, 23.877], [2.033, 1.609, 19.23], [7.686, 9.167, 18.027], [5.224, 7.262, 20.206], [5.374, 3.691, 22.349], [9.213, 8.937, 21.866], [5.181, 3.619, 20.157], [5.625, 3.985, 16.577], [1.239, 1.943, 22.061], [5.374, 7.189, 22.35], [5.074, 1.849, 18.104], [6.516, 7.387, 18.305], [7.897, 7.146, 19.803], [2.462, 3.076, 16.916], [2.153, 1.932, 15.586], [4.853, 8.337, 13.801], [1.486, 3.178, 14.364], [8.327, 10.321, 15.62], [1.108, 7.426, 18.762], [8.376, 4.536, 17.976], [3.652, 5.604, 17.449], [10.351, 9.048, 14.739], [4.889, 0.23, 20.168], [2.398, 9.792, 14.004], [0.729, 10.205, 13.69], [10.237, 8.94, 17.938], [10.664, 5.587, 18.366], [9.396, 3.021, 13.58], [2.253, 0.462, 16.748], [4.347, 10.405, 13.886], [8.277, 6.854, 17.211], [9.458, 5.343, 16.557], [3.397, 8.151, 12.116], [5.285, 2.131, 16.017], [10.29, 6.759, 15.856], [6.603, 6.274, 12.814], [5.772, 6.804, 16.382], [5.928, 7.05, 14.345]]}, "run_times": ["melt and quench of 2 cells with the learned potential PET-MAD, 64 runs (168 atoms): 2,163 to 6,279 s each on 4 vCPUs (AMD EPYC, Intel Xeon).", "r²SCAN relaxation, 128 runs (168 atoms): 108 to 1,215 s each on 16 vCPUs (AMD EPYC, Intel Xeon).", "HSE06 single point, 4 runs (168 atoms): 489 to 774 s each on 16 vCPUs (AMD EPYC)."]}